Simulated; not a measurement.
{"film": "amorphous InGaZnO₄ of low density (5.24 g/cm³)", "defect": "one added H", "series": "Added H atoms in amorphous InGaZnO₄ of low density (5.24 g/cm³), from site to site", "method": "Plane-wave PAW DFT in our DFT code, at the one k-point (¼, ¼, ¼) and at the film's own fixed lattice. r²SCAN found the structures, with the middle of a smooth cutoff at 330 eV in the searches and then at 540 eV. HSE06, DD-PBE0 and HISS are single points at those structures, at 510 eV. DD-PBE0 has 1/ε∞ = 0.307 of exact exchange, by the film's calculated ε∞, and HISS is a double range-separated hybrid. An even number of electrons was relaxed without spin, and then tested for a lower magnetic state in r²SCAN, but in the hybrids only at saddles with a narrow gap. \"HSE06, relaxed\" is no single point, but has each structure converged again in HSE06. At each charge DFT relaxed starting structures about the site, and for a full shell that stayed there a learned potential proposed more. The lowest form at the site was taken, which needn't be the lowest in the cell. Where hops were searched, it then settled, step by step, into any lower minimum that it reaches with its electrons kept, either over less than 0.2 eV or, if that minimum is no hop away, by a way no higher than its lowest hop. Values are for the settled form unless they say otherwise. H was searched throughout one sphere, of radius 3.5 Å about an O, so its forms lie at different places. At +1 it's a hydroxyl. At −1 it was searched as H⁻ on metal, and separately as a hydroxyl beside two electrons that metals trap within 4.2 Å of the H, and a level takes the lower of those in each method unless it says otherwise. That second search mostly began by drawing two metals together as the O between them made way. It had no learned potential, hops or settling, so how fast its form arises is unknown, and charge 0 wasn't started from it. A formation energy has the Fermi level at the conduction edge, counts O from ½O₂ and H from ½H₂ at rest, and has Kumagai and Oba's correction for a charge's images. A level (q/q′) is the Fermi level at which those charges tie. Levels are counted from the same method's conduction edge in the perfect cell, with its atoms at rest, so a negative one is in the gap and a positive one in the band. That edge is at Γ, from a 2×2×2 mesh. Electrons that spread over more than a quarter of the atoms are the band's, and give no value. Atoms' shares and charges, lengths and harmonic wavenumbers are r²SCAN's. A free energy adds the ideal gas and three modes for each atom that comes or goes, and no other change in the film's vibrations or edges. To see whether the glass itself had relaxed, each full shell's form was undone, with any missing O put back in the best of up to 25 holes. A form one hop away wasn't, and may include such a gain. It's the end of one of the lowest few hops, and others may end lower. In, Ga and Zn count as bonded to O within 2.65, 2.35 and 2.5 Å, and to H within 2.45, 2.2 and 2.25. A bond to O is broken or made if it passes that by 0.15 Å on both sides. Coordinates are in Å from the O, the vacant site, the H or the middle of two H.", "film's_making": "The film is modelled by 8 cubic, periodic and stoichiometric cells of 168 atoms, with no surface and no hydrogen of their own. A learned potential cooled each from a melt, at 10 K/ps from 1,900 to 700 K, in a swollen box that it then released, which left it less dense, with wider voids. r²SCAN relaxed the cells to zero pressure, though a cube keeps a shear stress of about 1 GPa, and aged them: it put a vacancy (neutral, and +2) or a proton at each O, or a hydride beside each metal atom, relaxed, undid that and relaxed again, and kept any form that was over 0.04 eV lower with no O–O or metal–metal bond. A wider search can still find lower ones. A sputtered or ALD film isn't made so, and its structure may differ.", "known_errors": "At 34 sites r²SCAN's search was repeated with twice the effort and another seed. Of their 60 forms, 49 kept their energy within 0.05 eV. Seven came out lower, by up to 0.4 eV (about 30% of r²SCAN's gap), and four higher, by up to 0.75. Forms in five compositions were relaxed again in cells eight times as large, in r²SCAN at the lower cutoff and with no new search. Some bare vacancies then gave their electrons to the band, and fell by 0.4 to 1.5 eV (30% of r²SCAN's gap or more), so the small cell can hold forms that a film wouldn't. They were all three neutral ones whose filled level lay within 0.3 eV of the conduction edge, three of 13 from there to 0.7, and seven of nine at +1 within 0.6, but none of 13 deeper forms. With electrons kept at the defect, 39 levels moved by 0.05 eV (root mean square; 4% of that gap), and 81 formation energies by 0.06, but 20 others, in which more than five atoms move over 0.5 Å, by 0.18 (15%). At the same structures, 16 r²SCAN levels differed in VASP by 0.04 eV, and 40 formation energies by 0.07 (root mean squares; 3 and 5% of the gap). From each method's conduction edge, 29 levels lay on average 0.57 eV higher in r²SCAN than in the RPA with G₀W₀'s edge, and 0.40 higher in HSE06 (19 and 14% of G₀W₀'s gap). DD-PBE0's and HISS's differed from the RPA's by 2 and 5% of it (root mean squares), though their gaps are 17% wider. Those tests were made before the hydroxyl was searched at −1. With about twice the starts its energy stayed within 0.05 eV at 17 of 24 sites, fell at six, by up to 0.3 eV (about 25% of r²SCAN's gap), and rose at one, by 0.4. A site then also starts from the whole cell's other minima, which lowered about one in eight, by a median of 0.3 eV and up to 1.2. Others may be missed by as much. In cells eight times as large, 20 forms with two electrons trapped beside one H were relaxed again too. Five of the nine whose filled level lay over r²SCAN's conduction edge or within 0.3 eV of it gave them to the band, but none of 11 deeper ones. With their electrons kept, their levels moved by 0.05 eV (root mean square; 3% of r²SCAN's gap). With the hydroxyl, 13 r²SCAN levels differed in VASP by 0.02 eV (2% of the gap), and 11 lay on average 0.57 eV over the RPA's, HSE06's 0.36 over, DD-PBE0's 0.04 under and HISS's 0.06 over (19, 12, 1 and 2% of G₀W₀'s gap). The correction for images puts its whole charge at the H, which by a model of two point charges lowers its level by about 0.02 eV.", "lab_check": "We found no measured thermodynamic level or formation energy of this defect in an amorphous film, so those and their trends with composition are unchecked. r²SCAN and HSE06 make H a shallow donor in crystalline ZnO, In₂O₃ and β-Ga₂O₃, as H or muonium is observed to be, while DD-PBE0 and HISS put its (+1/−1) level 0.3 eV under β-Ga₂O₃'s conduction edge. In dense amorphous InGaZnO₄ each method makes the lowest H⁺ stabler than the lowest H⁻ up to the conduction edge, in all eight cells, and in HSE06 no neutral atom was stable at any of 58 sites, as measured carriers and muons imply. A hydroxyl beside two trapped electrons, which was searched after that check, is stabler than the cell's lowest H⁺ at the edge in one of them in DD-PBE0 and HISS, and in none in r²SCAN or HSE06. With no bar set, H⁻'s filled level there (at the 50 or so sites where it stood out from the valence band) was on average 27% shallower in HSE06 than a measured state that grows with H but may be OH's, and 3 to 6% deeper in HISS and DD-PBE0. Five of hydrogen's harmonic wavenumbers in crystalline ZnO and In₂O₃ were 5.3% from measured ones in r²SCAN (root mean square, with the stretches' anharmonicity taken out), which just misses our bar of 5%. HSE06's gap of amorphous InGaZnO₄ is 21% under measured ones, and DD-PBE0's and HISS's are 8 to 9% over.", "cell": {"atoms": "In24 Ga24 Zn24 O96", "side_Å": 13.49, "film's_density_g/cm³": 5.24}, "site": "cell 6, site 94, an O that was chosen at random, apart from its cell's others", "cell's_gap_eV": {"r²SCAN": 1.4, "HSE06": 2.55, "DD-PBE0": 3.81, "HISS": 3.44, "HSE06, relaxed": 2.63}, "calculated_static_permittivity_in_the_correction": 10.0, "charges": [{"charge": "+1", "starting_structures": "51, of which 11 went to another place or bonding", "hydrogen_is": "a hydroxyl", "hydrogen": [{"nearest_O_Å": 0.987, "next_O_Å": 1.78, "between_those_O_Å": 2.75, "nearest_O's_metals": "In at 2.13 Å (5 O), In at 2.19 Å (6 O)", "Bader_charge_e": 0.61}], "from_the_chosen_site_Å": 2.95, "film's_change": {"furthest_move": "In by 0.70 Å", "move_over_0.5_Å": "1 In and 1 O", "bonds_broken": "1 In–O", "bonds_made": "1 In–O"}, "atoms_within_3.5_Å_xyz": "H 0.00 0.00 0.00; O 0.79 0.02 -0.59; O -1.47 0.38 0.93; In 2.12 1.48 0.21; In 0.04 -0.53 -2.57; O -1.86 -1.21 -1.81; In -1.38 2.45 0.66; Ga -1.01 0.18 2.88; O 0.60 3.00 0.12; In -3.05 -0.71 0.10; O -0.43 -1.61 2.66; O -0.25 1.49 -3.00; O 0.77 -2.54 -2.14; In -1.01 -3.14 -1.08", "H's_wavenumbers_cm⁻¹": [3275, 1175, 744], "formation_energy_eV": {"r²SCAN": -0.87, "HSE06": -0.7, "DD-PBE0": -0.22, "HISS": -0.48, "HSE06, relaxed": -0.66}, "of_which_the_images'_correction_in_r²SCAN_eV": 0.12}, {"charge": "0", "searched_without": "any start from the hydroxyl beside trapped electrons, which with one electron may be a form too, and the lowest", "starting_structures": "2, of which 2 gave electrons to the conduction band", "no_form": "r²SCAN found none here, and the hybrids weren't tried."}, {"charge": "−1", "searched_as": "H⁻ on metal", "starting_structures": "45, of which 7 went to another place or bonding and 4 gave electrons to the conduction band", "hydrogen_is": "H on metal", "hydrogen": [{"nearest_O_Å": 2.298, "its_metals": "Ga at 1.58 Å (4 O)", "Bader_charge_e": -0.43}], "from_the_chosen_site_Å": 2.22, "film's_change": {"furthest_move": "O by 0.57 Å", "move_over_0.5_Å": "1 O and 1 In", "bonds_made": "1 In–O"}, "atoms_within_3.5_Å_xyz": "H 0.00 0.00 0.00; Ga 0.10 -0.13 1.57; O 0.89 -0.76 -1.98; O 0.62 1.80 1.77; O 0.28 -2.12 1.56; O -1.84 -0.20 1.93; In -1.32 -1.39 -1.88; Ga 2.48 -0.77 -0.84; O 2.64 -0.02 0.81; Ga 2.14 1.83 0.77; Zn -2.87 0.55 0.39; O -1.92 2.31 0.25; O -2.59 -1.59 -0.16; O -2.07 0.46 -2.21; O 2.01 2.29 -0.98; In -1.80 -2.37 1.66; Ga -0.96 2.77 1.76; In 1.48 1.27 -2.80", "H's_wavenumbers_cm⁻¹": [1835, 763, 688], "highest_filled_Kohn–Sham_level_with_over_8%_on_H,_where_near_or_over_the_valence_edge_eV": {"r²SCAN": -1.38, "HSE06": -2.25, "DD-PBE0": -3.47, "HISS": -3.07, "HSE06, relaxed": -2.31}, "formation_energy_eV": {"r²SCAN": 1.16, "HSE06": 0.95, "DD-PBE0": 0.4, "HISS": 0.55, "HSE06, relaxed": 0.91}, "of_which_the_images'_correction_in_r²SCAN_eV": 0.15, "to_add_for_a_free_energy_eV": {"for its H, against 0.05 bar of H₂": {"100 °C": 0.32}}}, {"charge": "−1", "searched_as": "a hydroxyl beside two trapped electrons", "starting_structures": "97, of which 34 gave electrons to the conduction band, 3 trapped their charge elsewhere in the film and 23 went to another place or bonding, but the structure given came from the searches for H⁻ and its hops", "hydrogen_is": "a hydroxyl", "hydrogen": [{"nearest_O_Å": 0.997, "next_O_Å": 1.67, "between_those_O_Å": 2.64, "nearest_O's_metals": "In at 2.27 Å (5 O), In at 2.31 Å (6 O), In at 2.31 Å (5 O)", "Bader_charge_e": 0.61}], "trapped_electrons": {"of_the_highest_filled_level": "Ga with 3 O has 28% (and gains 0.81 e), Zn with 3 O has 17% (and gains 0.35 e)", "closest_of_those_metals": "Ga–Zn at 2.46 Å, against 3.59 in the perfect film"}, "from_the_chosen_site_Å": 2.56, "film's_change": {"furthest_move": "Ga by 1.11 Å", "move_over_0.5_Å": "1 Ga, 1 O and 1 Zn", "bonds_broken": "1 Ga–O and 1 Zn–O"}, "atoms_within_3.5_Å_xyz": "H 0.00 0.00 0.00; O -0.29 -0.16 -0.94; O 0.86 0.46 1.35; In 0.71 1.77 -1.73; In 0.61 -2.27 -1.19; Ga 2.61 -0.31 0.67; Ga -0.49 0.32 2.70; In -2.39 -1.01 -0.98; O 2.54 0.41 -1.16; O 1.96 -2.06 0.35; O -0.53 -1.60 2.43; Ga 1.20 2.29 1.65; O -1.35 -2.75 -0.85; O 1.07 3.00 -0.01; O -3.04 0.94 -1.18", "H's_wavenumbers_cm⁻¹": [3089, 1097, 1018], "trapped_electrons'_Kohn–Sham_level_eV": {"r²SCAN": -0.61, "HSE06": -1.24, "DD-PBE0": -2.33, "HISS": -1.78, "HSE06, relaxed": -1.33}, "formation_energy_eV": {"r²SCAN": 0.37, "HSE06": 0.14, "DD-PBE0": -0.37, "HISS": -0.17, "HSE06, relaxed": 0.09}, "of_which_the_images'_correction_in_r²SCAN_eV": 0.11, "relaxed_at_+1,_in_r²SCAN_at_the_lower_cutoff": {"over_the_form_given_at_+1_eV": 0.59, "film's_furthest_atom_from_its_first_place_Å": 1.14}}], "level_(+1/−1)_from_the_conduction_edge_eV": {"r²SCAN": 0.62, "HSE06": 0.42, "DD-PBE0": -0.07, "HISS": 0.16, "HSE06, relaxed": 0.38}, "that_level_with_each_form_at_−1_eV": {"searched as H⁻ on metal": {"r²SCAN": 1.01, "HSE06": 0.83, "DD-PBE0": 0.31, "HISS": 0.52, "HSE06, relaxed": 0.79}, "searched as a hydroxyl beside two trapped electrons": {"r²SCAN": 0.62, "HSE06": 0.42, "DD-PBE0": -0.07, "HISS": 0.16, "HSE06, relaxed": 0.38}}, "stable_charge_at_the_conduction_edge,_before_any_hop": {"r²SCAN": "+1", "HSE06": "+1", "DD-PBE0": "−1", "HISS": "+1", "HSE06, relaxed": "+1"}, "those_methods_agree_on_it": false, "note_on_the_runs": "A run of rough relaxations has up to four, with the time of all and the steps of the longest.", "run_times": ["rough r²SCAN relaxations of a search, in our DFT code, 30 runs (168 to 169 atoms): 49 to 617 s each on 8 vCPUs (AMD EPYC).", "relaxations with a learned potential, and not DFT, 2 runs (169 atoms): 3 to 4 s each on one shared H100.", "r²SCAN relaxation and single point, in our DFT code, 4 runs (168 to 169 atoms): 252 to 355 s each on 8 vCPUs (AMD EPYC, Intel Xeon).", "single points in HSE06, DD-PBE0, HISS, with the search for lower states, in our DFT code, 3 runs (168 to 169 atoms): 39 to 70 s each on one H200.", "HSE06 relaxation and single point, in our DFT code, 3 runs (168 to 169 atoms): 25 to 30 s each on one H200.", "r²SCAN force constants by finite differences, in our DFT code, 3 runs (169 atoms): 340 to 931 s each on 8 vCPUs (AMD EPYC, Intel Xeon).", "the molecule H₂ in each method, in our DFT code (2 atoms): 47 s on one H200.", "rough r²SCAN relaxations of a search, in our DFT code, 27 runs (168 to 169 atoms): 204 to 2,606 s each on 4 vCPUs (AMD EPYC, Intel Xeon).", "single points in HSE06, DD-PBE0, HISS, with the search for lower states, in our DFT code (169 atoms): 47 s on one H100.", "HSE06 relaxation and single point, in our DFT code (169 atoms): 24 s on one H100.", "single points in r²SCAN, HSE06, DD-PBE0, HISS, with the search for lower states, in our DFT code (168 atoms): 127 s on one H200.", "single points in HSE06, with the search for lower states, in our DFT code (168 atoms): 37 s on one H200."]}